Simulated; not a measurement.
{"formula": "Ba6Hf5S16", "space_group": "I4/mmm", "property": "phonon spectrum", "method": {"name": "harmonic phonons by finite displacements in r²SCAN+rVV10", "program": "Our DFT code for the forces and phonopy 4.13 for the interpolation, with our own scripts for the force constants and sums", "known_error": "In our tests of r²SCAN, 11 of 136 crystals with a measured structure had an imaginary mode, and in 7 crystals whose lowest mode was at 20i to 73i cm⁻¹, VASP's lay within 9 cm⁻¹ of it."}, "notes": ["The force constants are from frozen waves at 4 distinct wavevectors, on a superlattice that is at least 9 Å across.", "The LO–TO splitting is from Born charges and ε∞ found by perturbation theory in our DFT code with r²SCAN.", "The zone's boundary is listed only where a wave doubles the cell.", "The dispersion's lines are in the reciprocal axes of the conventional cell, and run from Γ up to the wave that doubles the primitive cell. A point with * is interpolated, which is least sure for the lowest branches, and can make a real mode imaginary. At ζ = 0 the longitudinal modes have their shift for that direction. On a superlattice under 10 Å across, a low mode with * can be off by half or more, as one was in our test of HfVGe.", "A negative frequency is an imaginary one.", "Wavevectors q are in the reciprocal axes of the conventional cell.", "The values leave out spin–orbit coupling."], "caution": "Some of these results are doubtful; see the notes after them.", "structure": {"cell": {"a": 4.968, "c": 55.343}, "sites": [["Ba", "4e", 0, 0, 0.2821], ["Ba", "4e", 0, 0, 0.3672], ["Ba", "4e", 0, 0, 0.4555], ["Hf", "2a", 0, 0, 0], ["Hf", "4e", 0, 0, 0.0903], ["Hf", "4e", 0, 0, 0.1813], ["S", "4c", 0, 0.5, 0], ["S", "4e", 0, 0, 0.045], ["S", "4e", 0, 0, 0.135], ["S", "4e", 0, 0, 0.2261], ["S", "8g", 0, 0.5, 0.0897], ["S", "8g", 0, 0.5, 0.1788]], "relaxed_in": "r²SCAN+rVV10", "starting_structure": "a calculated one from the Materials Project"}, "values": {"has_imaginary_modes": true, "most_imaginary_frequency_cm-1": -92, "most_imaginary_at": "q = (1/2, 1/2, 0)", "highest_frequency_cm-1": 474, "optical_frequencies_at_gamma_cm-1": [23, 23, 26, 26, 36, 36, 39, 39, 46, 46, 53, 53, 54, 54, 55, 55, 55, 55, 66, 66, 67, 67, 68, 74, 80, 80, 80, 82, 88, 88, 88, 88, 91, 91, 99, 99, 101, 102, 105, 105, 112, 113, 116, 117, 119, 119, 119, 119, 125, 126, 126, 130, 135, 135, 140, 141, 143, 143, 199, 200, 203, 207, 315, 346, 347, 347, 347, 347, 348, 348, 349, 349, 349, 349, 391, 413, 421, 428], "frequencies_at_zone_boundary_cm-1": {"q = (1/2, 1/2, 0)": [-92, -86, -85, -85, -82, -61, -56, -13, -13, -4, 29, 51, 52, 52, 53, 53, 53, 53, 54, 54, 54, 58, 59, 59, 60, 60, 72, 74, 78, 83, 88, 98, 100, 102, 115, 115, 121, 126, 136, 157, 159, 159, 169, 169, 171, 171, 171, 171, 179, 179, 182, 182, 187, 188, 195, 195, 201, 201, 203, 203, 204, 209, 213, 221, 221, 303, 303, 316, 319, 325, 325, 329, 331, 334, 338, 341, 458, 459, 464, 469, 474], "q = (1/2, 0, 1/2)": [-72, -42, 46, 47, 47, 48, 49, 49, 49, 50, 52, 53, 53, 54, 55, 56, 57, 57, 58, 58, 58, 60, 60, 78, 81, 82, 86, 87, 95, 100, 101, 109, 110, 112, 113, 121, 125, 127, 127, 128, 131, 134, 136, 139, 145, 145, 145, 146, 147, 147, 154, 160, 163, 163, 166, 174, 176, 180, 183, 200, 200, 207, 211, 216, 216, 311, 311, 332, 333, 340, 341, 344, 344, 346, 347, 347, 436, 437, 443, 449, 454], "q = (0, 0, 1)": [12, 12, 16, 16, 28, 31, 31, 33, 33, 33, 40, 40, 46, 46, 53, 53, 55, 55, 55, 55, 60, 66, 66, 67, 67, 67, 72, 80, 80, 84, 87, 87, 90, 90, 92, 92, 93, 93, 93, 96, 101, 102, 110, 110, 116, 119, 119, 121, 121, 122, 122, 124, 125, 127, 137, 137, 140, 141, 142, 142, 195, 199, 201, 204, 207, 346, 347, 347, 347, 347, 348, 348, 349, 349, 349, 349, 368, 412, 413, 422, 428]}, "dispersion_cm-1": {"(ζ, 0, 0)": {"ζ = 0": [0, 0, 0, 23, 23, 26, 27, 36, 36, 39, 39, 46, 46, 53, 53, 54, 54, 55, 55, 55, 56, 66, 66, 67, 67, 68, 74, 80, 80, 82, 87, 88, 88, 88, 91, 91, 99, 99, 101, 102, 105, 105, 112, 113, 113, 116, 117, 119, 119, 119, 125, 126, 126, 130, 135, 135, 140, 141, 143, 143, 199, 199, 200, 203, 207, 315, 346, 347, 347, 347, 347, 348, 348, 349, 349, 349, 391, 413, 421, 421, 428], "ζ = 1/2*": [-72, -42, 46, 47, 47, 48, 49, 49, 49, 50, 52, 53, 53, 54, 54, 56, 57, 57, 57, 58, 58, 60, 60, 79, 81, 81, 86, 88, 95, 101, 101, 106, 111, 113, 115, 120, 125, 127, 127, 128, 131, 134, 137, 139, 145, 145, 145, 146, 147, 147, 154, 161, 163, 163, 166, 174, 175, 181, 183, 200, 200, 207, 211, 216, 216, 311, 311, 332, 333, 340, 341, 344, 344, 346, 347, 347, 436, 437, 443, 449, 454], "ζ = 1": [12, 12, 16, 16, 28, 31, 31, 33, 33, 33, 40, 40, 46, 46, 53, 53, 55, 55, 55, 55, 60, 66, 66, 67, 67, 67, 72, 80, 80, 84, 87, 87, 90, 90, 92, 92, 93, 93, 93, 96, 101, 102, 110, 110, 116, 119, 119, 121, 121, 122, 122, 124, 125, 127, 137, 137, 140, 141, 142, 142, 195, 199, 201, 204, 207, 346, 347, 347, 347, 347, 348, 348, 349, 349, 349, 349, 368, 412, 413, 422, 428]}, "(ζ, ζ, 0)": {"ζ = 0": [0, 0, 0, 23, 23, 26, 27, 36, 36, 39, 39, 46, 46, 53, 53, 54, 54, 55, 55, 55, 56, 66, 66, 67, 67, 68, 74, 80, 80, 82, 87, 88, 88, 88, 91, 91, 99, 99, 101, 102, 105, 105, 112, 113, 113, 116, 117, 119, 119, 119, 125, 126, 126, 130, 135, 135, 140, 141, 143, 143, 199, 199, 200, 203, 207, 315, 346, 347, 347, 347, 347, 348, 348, 349, 349, 349, 391, 413, 421, 421, 428], "ζ = 1/4*": [34, 38, 44, 45, 47, 48, 48, 48, 49, 50, 50, 51, 53, 53, 54, 56, 60, 61, 61, 62, 66, 66, 69, 70, 75, 79, 80, 82, 85, 89, 96, 96, 96, 100, 105, 105, 110, 119, 124, 125, 128, 128, 128, 131, 133, 134, 135, 136, 144, 148, 148, 150, 159, 168, 173, 175, 177, 184, 189, 190, 203, 206, 207, 212, 212, 299, 320, 331, 332, 338, 340, 340, 342, 343, 345, 346, 436, 436, 444, 449, 454], "ζ = 1/2": [-92, -86, -85, -85, -82, -61, -56, -13, -13, -4, 29, 51, 52, 52, 53, 53, 53, 53, 54, 54, 54, 58, 59, 59, 60, 60, 72, 74, 78, 83, 88, 98, 100, 102, 115, 115, 121, 126, 136, 157, 159, 159, 169, 169, 171, 171, 171, 171, 179, 179, 182, 182, 187, 188, 195, 195, 201, 201, 203, 203, 204, 209, 213, 221, 221, 303, 303, 316, 319, 325, 325, 329, 331, 334, 338, 341, 458, 459, 464, 469, 474]}, "(0, 0, ζ)": {"ζ = 0": [0, 0, 0, 23, 23, 26, 26, 36, 36, 39, 39, 46, 46, 53, 53, 54, 54, 55, 55, 55, 55, 66, 66, 67, 67, 69, 74, 80, 80, 80, 82, 88, 88, 88, 88, 91, 91, 99, 99, 101, 102, 105, 105, 113, 114, 116, 119, 119, 119, 119, 125, 126, 126, 130, 135, 135, 140, 141, 143, 143, 196, 199, 201, 204, 207, 346, 347, 347, 347, 347, 348, 348, 349, 349, 349, 349, 369, 413, 413, 422, 428], "ζ = 1/2*": [7, 7, 16, 20, 20, 29, 29, 35, 35, 39, 39, 44, 46, 46, 53, 53, 55, 55, 55, 55, 59, 66, 66, 66, 67, 67, 74, 80, 80, 83, 85, 87, 87, 89, 89, 91, 91, 96, 96, 101, 102, 105, 108, 108, 116, 119, 119, 120, 120, 120, 125, 125, 125, 129, 136, 136, 140, 141, 143, 143, 196, 199, 201, 204, 207, 346, 347, 347, 347, 347, 348, 348, 349, 349, 349, 349, 368, 412, 413, 422, 428], "ζ = 1": [12, 12, 16, 16, 28, 31, 31, 33, 33, 33, 40, 40, 46, 46, 53, 53, 55, 55, 55, 55, 60, 66, 66, 67, 67, 67, 72, 80, 80, 84, 87, 87, 90, 90, 92, 92, 93, 93, 93, 96, 101, 102, 110, 110, 116, 119, 119, 121, 121, 122, 122, 124, 125, 127, 137, 137, 140, 141, 142, 142, 195, 199, 201, 204, 207, 346, 347, 347, 347, 347, 348, 348, 349, 349, 349, 349, 368, 412, 413, 422, 428]}}, "density_of_states": {"bin_width_cm-1": 25, "percent_of_modes": [1, 10, 17, 11, 11, 8, 8, 5, 6, 0, 0, 0, 2, 11, 0, 0, 1, 4, 2], "percent_imaginary": 2.6}, "mean_frequency_cm-1": null, "zero_point_energy_meV_per_atom": null, "vibrational_entropy_J_per_K_mol_atoms": null, "isochoric_heat_capacity_J_per_K_mol_atoms": null}, "ground_state": {"method": "r²SCAN+rVV10", "program": "our DFT code", "energy_above_hull_meV_per_atom": 17, "magnetic_order": "none"}, "notes_on_the_results": {"notes": ["There are imaginary modes at 2 of the 4 wavevectors that were calculated. The lowest calculated mode is 92i cm⁻¹ at q = (1/2, 1/2, 0). It has 100% of its kinetic energy on S, and moves the atoms mostly perpendicular to c. S moves furthest. So the crystal would distort at 0 K, unless zero-point motion prevents it. Heat can make such a structure stable, which harmonic phonons can't show.", "The optical frequencies at Γ are without the shift of the longitudinal modes, which takes none above the highest.", "The sums over the modes don't count as values, since they need every mode to be real. With every imaginary mode, which is 2.6% of all, taken as a real one of the same size, the sums over the zone give a mean frequency of 159 cm⁻¹, a zero-point energy of 29.5 meV per atom, and at 298 K an entropy of 39.0 and a heat capacity of 23.3 J/(K·mol of atoms). The lowest gap in the spectrum runs from 221 to 298 cm⁻¹.", "The remaining notes are on the crystal's structure and ground state.", "At its size, the gap in r²SCAN+rVV10 is typically 20 to 40% too narrow, by our tests, and can be under half the real one."]}, "run_times": {"this_property": ["Our DFT code, r²SCAN+rVV10 single point, 79 runs: from 46 s (27 atoms, 200 k-points) to 8.1 min (54 atoms, 100 k-points) on 16 vCPUs, summing to 4.7 h.", "Our DFT code, r²SCAN DFPT permittivity and Born charges with their ground state (27 atoms, 49 k-points, further k-points of its own for the field's response): 4.1 min on 16 vCPUs (AMD EPYC).", "phonopy, phonon spectrum and thermal properties from given force constants (27 atoms): 6 s on 4 vCPUs (AMD EPYC).", "phonopy, phonon density of states from given force constants (27 atoms): 3 s on 4 vCPUs (AMD EPYC).", "phonopy, phonon dispersion from given force constants (27 atoms): 2 s on 4 vCPUs (AMD EPYC).", "Together these used 76 vCPU-hours."]}}